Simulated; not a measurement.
{"material": "P4₂/nmc ZrO₂(001) on P6₃/mmc Co(10-10)", "what": "A dielectric film's permittivity, and the inverse capacitance of its ideal interface, calculated in r²SCAN+rVV10", "check_against_measurements": "The interface capacitance from this method failed its check against measurements, so it is only an ideal, abrupt interface's and shouldn't be taken for a real device's. On six measured capacitors it did worse than guessing, being about 60 m²/F too low for two of amorphous Al₂O₃, for which sapphire stood in, and from 7 too low to 9 too high for the others. The permittivities were far better than guessing, but also missed the bars that were set beforehand: the static one through a few crystals with soft modes, and the electronic one narrowly.", "cell": {"method": "Both lattices are from r²SCAN+rVV10 in VASP, and the electrode is strained to fit the film. This is the pair's smallest fit, whose faces needn't be those that would grow. The learned potential PET-MAD, with D3's dispersion, relaxed 32 placings and chose the endings and how the two lie. The potential has no spin, so it held the electrode rigid, with stand-ins for any Fe or Co. r²SCAN+rVV10 in our DFT code then relaxed the stack to 0.01 eV/Å, within any symmetry that it nearly had, and with the electrode's last 3 Å held where that potential left it. In DFT the electrode started as a ferromagnet. It wasn't searched for unstable modes, and nothing tests whether the two would react.", "film": {"bulk_lattice_lengths_A": [3.596, 3.596, 5.201], "atoms": 81, "thickness_between_outer_atoms_A": 22.9, "plane_at_the_interface_before_relaxing": "3 O"}, "electrode": {"bulk_lattice_lengths_A": [2.466, 2.466, 4.003], "atoms": 40, "thickness_between_outer_atoms_A": 9.4, "plane_at_the_interface_before_relaxing": "4 Co", "strain_in_the_plane": "+3.1% and −4.7%"}, "shortest_distance_across": "1.89 Å, from the electrode's Co to the film's O"}, "definitions": "The permittivity is along the film's normal. For a film of thickness t, 1/C per area is t/(ε ε₀) plus this one interface's inverse capacitance, and a capacitor's other interface adds its own. t counts from where the film would begin if all its atoms had the density of its middle, and each Å by which that plane is moved into the film adds 11.29/ε m²/F. A negative value only means that the film acts thinner than t. The added oxide thickness is the same quantity in Å of SiO₂. The electrode's imperfect screening is included. A small part of that, the Fermi level's rise within its bands, was worked out from its levels outside the program. Here t counts from 1.27 Å above the electrode's highest atom. Our DFT code's own output counts t from the input's dielectric_boundary, midway between the two sides, and lacks that small part, so it prints another value.", "with_relaxed_ions": {"method": "r²SCAN+rVV10, with electrons drawn in by a charged sheet over the film. The ions relax in its field, at 0 K, with the film free along its normal and in shear but clamped in its plane. Constant forces cancel those that the first relaxation left.", "program": "our DFT code", "no_value": "The gating of the stack with relaxed ions stopped with StepError: The slab switched to a different electronic state when the gate was applied (changed_orbitals). Try the gate stack with fewer carriers, or first converge the ungated slab to a more stable electronic state."}, "with_frozen_ions": {"method": "r²SCAN+rVV10, on 6×4 k-points with 0.15 eV of Gaussian smearing. A charged sheet over the film draws in 3×10¹² electrons per cm², and the values come from a straight line through the potential's change in the film. The ions are frozen.", "program": "Our DFT code (PAW, 500 eV)", "known_error": "The permittivity was 5% too high on average, against 36 measured crystals. This inverse capacitance wasn't compared with measurements. A k-mesh twice as fine moved it by up to 0.3 m²/F on ten electrodes. VASP repeated it within 0.5 on five of the six stacks that had a value in both codes.", "moment_of_the_cell_bohr_magnetons": 70.5, "errors_from_the_lines_bend_and_any_leak_alone": {"permittivity": 0.02, "inverse_capacitance_m2_per_F": 0.1}, "electronic_permittivity": 4.69, "inverse_interface_capacitance_m2_per_F": -0.3, "added_oxide_thickness_A": -0.1}, "bulk_crystal": {"method": "The dielectric response of the film's bulk crystal in r²SCAN+rVV10, along the film's normal, at 0 K and in a fixed cell", "program": "our DFT code", "known_error": "Against measurements, the electronic value was 5% too high on average (41 crystals). The static one was a median of 5% off (43), but up to 60% too high where a mode is soft, and over three times too high in rutile.", "warnings": ["Some of these results are doubtful; see the notes after them."], "pressure_at_this_lattice_GPa": -0.3, "static_permittivity": 18.1, "electronic_permittivity": 4.73, "notes_on_the_results": {"warnings": ["The static dielectric tensor may be off by 0.1% because a polar mode is soft. Rerun with .accuracy('high') and without any SCF tolerance, then compare the two tensors."]}}, "structure": {"about": "As relaxed above. The first 81 atoms are the film's.", "cell_in_the_plane_A": [[3.596, 3.596], [-7.192, 3.596]], "symbols": "O Zr O O Zr O O Zr O O Zr O O Zr O O Zr O O Zr O O Zr O O Zr O O Zr O O Zr O O Zr O O Zr O O Zr O O Zr O O Zr O O Zr O O Zr O O Zr O O Zr O O Zr O O Zr O O Zr O O Zr O O Zr O O Zr O O Zr O Co Co Co Co Co Co Co Co Co Co Co Co Co Co Co Co Co Co Co Co Co Co Co Co Co Co Co Co Co Co Co Co Co Co Co Co Co Co Co Co", "positions_A": "-1.89 3.54 39.81; -1.89 5.34 38.87; -3.69 5.34 37.93; -1.89 3.54 37.20; -3.69 3.54 36.22; -3.69 5.33 35.23; -1.89 3.54 34.61; -1.89 5.33 33.60; -3.69 5.33 32.58; -1.89 3.54 32.02; -3.69 3.53 31.00; -3.69 5.33 29.97; -1.89 3.53 29.42; -1.89 5.33 28.39; -3.69 5.33 27.36; -1.89 3.54 26.81; -3.69 3.53 25.79; -3.70 5.33 24.76; -1.88 3.54 24.19; -1.93 5.33 23.17; -3.71 5.27 22.16; -1.94 3.42 21.52; -3.75 3.49 20.52; -3.73 5.36 19.59; -2.28 3.43 18.75; -1.99 5.30 17.97; -3.78 5.84 17.09; -5.49 3.54 39.81; 1.70 1.74 38.87; -0.09 1.74 37.93; -5.49 3.54 37.20; 3.50 3.54 36.23; -0.09 1.74 35.23; -5.49 3.54 34.61; -5.49 5.33 33.60; -0.10 1.74 32.58; -5.49 3.54 32.02; -0.10 -0.06 31.00; -0.10 1.74 29.97; -5.49 3.53 29.42; -5.49 5.33 28.39; -0.10 1.73 27.36; -5.49 3.53 26.81; -0.10 -0.06 25.79; -0.10 1.73 24.76; -5.50 3.52 24.21; -5.48 5.32 23.19; -0.08 1.75 22.15; -5.53 3.51 21.57; -0.11 -0.02 20.54; -0.16 1.79 19.52; -5.49 3.57 18.87; 1.68 1.80 18.02; -0.03 1.56 16.93; 1.70 3.54 39.81; -1.89 1.74 38.87; -3.69 1.74 37.93; 1.70 3.54 37.20; -0.09 3.54 36.22; -0.09 5.33 35.23; 1.70 3.54 34.61; -1.89 1.74 33.60; -0.10 5.33 32.59; 1.70 3.54 32.02; -0.10 3.53 31.00; -0.10 5.33 29.97; 1.70 3.53 29.42; -1.89 1.74 28.39; -0.10 5.34 27.36; 1.70 3.53 26.82; -0.09 3.53 25.78; -0.07 5.34 24.77; 1.70 3.52 24.21; -1.90 1.74 23.18; -0.12 5.26 22.19; 1.74 3.54 21.61; -0.07 3.53 20.64; -0.49 5.24 19.67; 1.62 3.61 18.98; -1.85 1.71 17.82; -0.16 4.86 17.17; 0.50 3.20 6.00; -3.55 1.85 6.72; 1.40 4.10 8.15; -2.65 2.75 8.87; 0.50 3.20 10.32; -3.55 1.85 11.01; 1.40 4.09 12.45; -2.65 2.75 13.13; 0.51 3.18 14.56; -3.53 1.87 15.39; -4.00 4.10 6.00; 2.75 2.75 6.72; -3.10 5.00 8.15; 0.05 0.05 8.87; -4.00 4.10 10.32; 2.75 2.74 11.02; -3.09 5.00 12.47; 0.04 0.05 13.18; -4.02 4.07 14.58; 2.78 2.70 15.33; -1.30 1.40 6.00; -1.75 3.65 6.72; -0.40 2.30 8.15; -0.85 4.55 8.87; -1.30 1.40 10.32; -1.75 3.65 11.01; -0.40 2.29 12.46; -0.83 4.56 13.17; -1.36 1.36 14.59; -1.79 3.63 15.19; -2.20 5.89 6.00; 0.95 0.95 6.72; -4.90 3.20 8.15; 1.85 1.85 8.87; -2.20 5.90 10.32; 0.94 0.95 11.02; -4.90 3.20 12.46; 1.85 1.85 13.19; -2.17 5.89 14.60; 0.89 0.95 15.31"}, "run_times": ["structure search with the learned potential PET-MAD and D3 (121 atoms): 193 s on 16 vCPUs (AMD EPYC).", "r²SCAN+rVV10 relaxation of the stack in our DFT code (121 atoms): 1,793 s on 32 vCPUs (AMD EPYC).", "r²SCAN+rVV10 gating of the stack with frozen ions in our DFT code (121 atoms): 2,436 s on 60 vCPUs (Intel Xeon).", "r²SCAN+rVV10 gating of the stack in our DFT code, with no result: 14,332 s on 60 vCPUs (Intel Xeon).", "r²SCAN+rVV10 dielectric response of the bulk crystal in our DFT code (6 atoms): 16 s on 16 vCPUs (AMD EPYC)."]}